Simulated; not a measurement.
{"formula": "BaLaGaO4", "space_group": "P2_12_12_1", "property": "effective masses", "method": {"name": "r²SCAN without spin–orbit coupling or phonons, as the bare bands' conductivity masses, averaged over each edge's carriers at 300 K", "program": "The DFT code and BoltzTraP2 26.3.1"}, "notes": ["A carrier's mass is the harmonic mean over directions.", "The distance to the next band is the least at one k-point, among the states within 0.1 eV of the edge.", "The remaining notes are on the crystal's structure and ground state.", "The gap in r²SCAN is typically 20 to 30% too narrow, by our tests."], "caution": "Some of these results are doubtful; see the notes after them.", "structure": {"cell": {"a": 5.913, "b": 7.264, "c": 10.011}, "sites": [["Ba", "4a", 0.0096, 0.0812, 0.4207], ["La", "4a", 0.0146, 0.2469, 0.7997], ["Ga", "4a", 0.0143, 0.5317, 0.4158], ["O", "4a", 0.0016, 0.4007, 0.5746], ["O", "4a", 0.1473, 0.7516, 0.4633], ["O", "4a", 0.2415, 0.4421, 0.3043], ["O", "4a", 0.2457, 0.9879, 0.1808]], "relaxed_in": "r²SCAN", "starting_structure": "a measured one from the Crystallography Open Database"}, "values": {"electron_mass_mₑ": 1.1, "electron_masses_by_direction_mₑ": {"along c": 0.97, "along b": 0.99, "along a": 1.3}, "electron_density_of_states_mass_mₑ": 0.97, "effective_density_of_conduction_states_at_300_K_per_cm3": 2.4e+19, "conduction_bottom_at": "Γ", "distance_to_the_next_conduction_band_eV": 0.01, "hole_mass_mₑ": 3.4, "hole_masses_by_direction_mₑ": {"along b": 2.5, "along c": 2.8, "along a": 7.4}, "hole_density_of_states_mass_mₑ": 5.0, "effective_density_of_valence_states_at_300_K_per_cm3": 2.8e+20, "valence_top_at": "Γ", "distance_to_the_next_valence_band_eV": 0.0}, "ground_state": {"method": "r²SCAN", "program": "dft", "energy_above_hull_meV_per_atom": 0, "magnetic_order": "none"}, "notes_on_the_results": {"on_the_method": {"known_error": "We have no test on bands as narrow as its holes', whose masses depend strongly on the functional, and whose real carriers often hop as small polarons, while in our tests the electrons' masses of 12 semiconductors were 8% off HSE06's."}}, "run_times": {"this_property": ["r²SCAN single point with band energies, 6 runs (28 atoms, 24 k-points): from 15 s (bands at 30 k-points) to 2.0 min (bands at 320 k-points) on 16 vCPUs (AMD EPYC), summing to 7.2 min.", "r²SCAN single point with band energies (28 atoms, 24 k-points, bands at 1 k-point): 34 s on 4 vCPUs (Intel Xeon).", "BoltzTraP2, band interpolation and Boltzmann transport (28 atoms, 16 bands, 452 irreducible k-points): 12 s on 4 vCPUs (AMD EPYC).", "Together these used 2.0 vCPU-hours."]}}